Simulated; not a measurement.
{"formula": "UNi2B2C", "space_group": "I4/mmm", "property": "surface energy and work function", "of": {"face": "(1 1 2)", "termination": "B, with UNi2C at 0.65 Å beneath it as cut"}, "method": {"name": "r²SCAN on a slab", "program": "dft", "known_error": "In our r²SCAN tests on four faces of Fe and Ni, work functions were 0.25 to 1.0 eV too low, and Fe's mean surface energy matched measurement; other magnets' are untested."}, "notes": ["The slab was started in the crystal's magnetic order, and no other was tried at the face.", "Its f electrons can settle in other orbitals than the crystal's, which isn't checked directly. In our tests that moved a metal's surface energy by about 0.1 J/m², and made an oxide's far too high.", "The surface stress is rough: in our test on one face of a metal, it went from 0.8 to 1.9 N/m with the mesh and the thickness.", "The moments are sizes, for each element's outermost atoms, however deep those lie. Each is within a sphere whose radius is about 0.4 of its atom's shortest bond, so a change in that bond at the face changes the value by that alone.", "The slab is bare and stoichiometric. A learned potential (PET-OMat) chose its cut and starting positions, from which r²SCAN relaxed it. A reconstruction may have been missed, and no other thickness was tried.", "The values leave out spin–orbit coupling.", "The remaining notes are on the crystal's structure and ground state.", "A partly filled 5f shell has several states in r²SCAN, and a calculation can end in one that is up to 0.1 eV per atom above the lowest, with another gap and another ranking of the magnetic orders. In our tests, r²SCAN's volumes for metals with moments on uranium ran from 4% too small to 7% too large.", "DFT can miss strong correlation in the 5f bands of uranium, so the real states at the Fermi level may be quite different.", "r²SCAN can give a metal moments that are too large, or that the real one lacks, and can choose the wrong order."], "caution": "Some of these results are doubtful; see the notes after them.", "values": {"surface_energy_J_per_m2": 1.85, "work_function_eV": 3.8, "tensile_surface_stress_averaged_over_directions_N_per_m": 1.8, "outer_atoms_move_out_from_slab_middle_A": {"B": -0.2}, "moment_within_spheres_of_topmost_atoms_μB": {"U": 1.99}, "their_moment_within_spheres_in_the_crystal_μB": {"U": 1.63}}, "structure": {"cell": {"a": 3.521, "c": 10.411}, "sites": [["U", "2a", 0, 0, 0], ["Ni", "4d", 0, 0.5, 0.25], ["B", "4e", 0, 0, 0.3549], ["C", "2b", 0, 0, 0.5]], "relaxed_in": "r²SCAN", "starting_structure": "a calculated one from the Materials Project", "slab": {"atoms": 60, "thickness_A": 11.2, "surface_cell": {"a": 7.59, "b": 7.65, "gamma": 98.4}}}, "ground_state": {"method": "r²SCAN", "program": "dft", "energy_above_hull_meV_per_atom": 0, "magnetic_order": "antiferromagnetic"}, "notes_on_the_results": {"notes": ["Those differ slightly, which adds to the error of any difference between the runs, and can by itself fail a check.", "The cut breaks 13.9 Ni–B (2.06 to 2.09 Å), 13.9 U–Ni (3.13 to 3.16 Å), 7.0 Ni–Ni (2.49 Å), 7.0 U–C (2.49 Å) and 7.0 U–U (3.49 to 3.55 Å) bonds per nm², besides 13.9 U–B (2.91 to 2.92 Å) contacts, for the two new faces together.", "The remaining notes are on the crystal's structure and ground state.", "The ground state's moments on uranium are the spins alone, without the orbital moments that spin–orbit coupling brings. The real moments on uranium, and their order, may be quite different, and in many such metals they vanish.", "In its magnetic order, a distortion strains the crystal by up to 0.9%, which is averaged out in the structure that is given."]}, "run_times": {"this_property": ["The learned potential PET-OMat, first guess at the structure, which DFT may not use (12 atoms): 8 s on 4 vCPUs (AMD EPYC).", "The learned potential PET-OMat, screening and relaxations of candidate slabs, 3 runs (at most 96 atoms): from 95 s (1 face) to 7.3 min (12 faces) on 16 vCPUs (AMD EPYC), summing to 10 min.", "r²SCAN relaxation in a fixed cell, 3 runs (spin-polarised, cell with vacuum): from 62 s (24 atoms, 66 k-points, 4 steps) to 6.0 min (48 atoms, 42 k-points, 6 steps) on 16 vCPUs (AMD EPYC), summing to 12 min.", "r²SCAN single point, 7 runs (spin-polarised): from 55 s (12 atoms, 1,664 k-points) to 9.0 min (60 atoms, 64 k-points, cell with vacuum) on 16 vCPUs (AMD EPYC), summing to 23 min.", "r²SCAN relaxation in a fixed cell (24 atoms, 121 k-points, spin-polarised, cell with vacuum, 7 steps): 20 min on 16 vCPUs (AMD EPYC).", "r²SCAN single point, with its SCF unconverged (24 atoms, 256 k-points, spin-polarised, cell with vacuum): 24 min on 16 vCPUs (AMD EPYC).", "r²SCAN single point (24 atoms, 256 k-points, spin-polarised, cell with vacuum): 32 min on 32 vCPUs (AMD EPYC).", "Together these used 41 vCPU-hours.", "These runs were for 4 cuts of its faces together."]}}